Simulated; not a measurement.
{"formula": "Li13Sn5", "space_group": "P-3m1", "property": "Mössbauer parameters", "of": {"nucleus": "119Sn"}, "method": {"name": "r²SCAN", "program": "dft", "known_error": "In our tests its isomer shifts missed 27 measured ones by 0.12 mm/s on average, and its splittings were typically a quarter off, and too large for tin(II)."}, "notes": ["The parameters are for atoms at rest. Velocities are for the γ ray of 23.87 keV. The splitting has the sign of eQVzz, for the excited level's tabulated quadrupole moment Q of −132 mb (Stone, IAEA, INDC(NDS)-0833, 2021). A site's number counts its element's sites in the structure's order.", "The isomer shift is against CaSnO₃ or SnO₂, from the density at the nucleus by a straight line that is fitted to the measured shifts of 27 sites. How well it ranks similar crystals hasn't been tested.", "Spin–orbit coupling is left out, which can move the gradients at and beside Sn. In our tests it moved some heavy elements' by next to nothing, and Bi's in Bi₂Se₃ by over half."], "structure": {"cell": {"a": 4.684, "c": 17.044}, "sites": [["Li", "1a", 0, 0, 0], ["Li", "2c", 0, 0, 0.1723], ["Li", "2c", 0, 0, 0.337], ["Li", "2d", "1/3", "2/3", 0.0534], ["Li", "2d", "1/3", "2/3", 0.2171], ["Li", "2d", "1/3", "2/3", 0.3891], ["Li", "2d", "1/3", "2/3", 0.5541], ["Sn", "1b", 0, 0, 0.5], ["Sn", "2d", "1/3", "2/3", 0.7226], ["Sn", "2d", "1/3", "2/3", 0.8913]], "relaxed_in": "r²SCAN", "starting_structure": "a measured one from the Crystallography Open Database"}, "values": {"sites": {"Sn1": {"isomer_shift_mm_per_s": 1.86, "quadrupole_splitting_mm_per_s": 0.73, "Vzz_1e21_V_per_m2": -8.84, "asymmetry": 0, "Vzz_axis": "along c (towards a neighbouring Li)"}, "Sn2": {"isomer_shift_mm_per_s": 1.96, "quadrupole_splitting_mm_per_s": -0.86, "Vzz_1e21_V_per_m2": 10.4, "asymmetry": 0, "Vzz_axis": "along c (along its bonds to Li and Sn)"}, "Sn3": {"isomer_shift_mm_per_s": 1.9, "quadrupole_splitting_mm_per_s": -0.54, "Vzz_1e21_V_per_m2": 6.51, "asymmetry": 0, "Vzz_axis": "along c (along its bonds to Li and Sn)"}}, "mean_isomer_shift_mm_per_s": 1.92}, "ground_state": {"method": "r²SCAN", "program": "dft", "energy_above_hull_meV_per_atom": 0, "magnetic_order": "none"}, "notes_on_the_results": {"notes": ["At Sn1, a coarser mesh of k-points changes the quadrupole splitting by 0.05 mm/s.", "By Löwdin's projections, Sn1's valence shell holds 1.55 s and 4.11 p electrons, of which the p orbital along the axis of Vzz holds 1.46 electrons, and the two across it 1.32 each on average; Sn2's valence shell holds 1.53 s and 3.69 p electrons, of which the p orbital along the axis of Vzz holds 1.01 electrons, and the two across it 1.34 each on average; Sn3's valence shell holds 1.51 s and 3.77 p electrons, of which the p orbital along the axis of Vzz holds 1.07 electrons, and the two across it 1.35 each on average. These counts move charge from anions to cations, so they compare only between sites with like neighbours, and to about 0.03 electron. In our tests such counts followed large changes of a gradient, but not always those of about 10%. In a few test crystals an s electron was worth about +3.6 mm/s of shift, and a p electron −0.4."]}, "run_times": {"this_property": ["r²SCAN single point with electric field gradients, 2 runs (18 atoms): 6 s (324 k-points) and 12 s (784 k-points) on 16 vCPUs (AMD EPYC).", "r²SCAN single point (18 atoms, 324 k-points): 7 s on 16 vCPUs (AMD EPYC).", "Together these used 6.7 vCPU-minutes."]}}